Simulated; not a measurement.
{"formula": "Hf2Co2Pt2ZnAl", "space_group": "P-4m2", "property": "altermagnetism and spin splitting", "method": {"name": "r²SCAN", "program": "dft", "known_error": "Its classing of a given order agreed with a second analysis for all 137 antiferromagnets in our tests, so it is as sure as the calculated order and structure."}, "notes": ["The values leave out spin–orbit coupling.", "The remaining notes are on the crystal's structure and ground state.", "r²SCAN puts the magnetic metals Cr, Fe and Co too low in energy beside many of their compounds, so one that has been made can seem unstable, most of all where that element is among its competing phases.", "r²SCAN can give a metal moments that are too large, or that the real one lacks, and can choose the wrong order."], "caution": "Some of these results are doubtful; see the notes after them.", "structure": {"cell": {"a": 4.418, "c": 6.239}, "sites": [["Hf", "1a", 0, 0, 0], ["Hf", "1c", 0.5, 0.5, 0.5], ["Co", "2g", 0, 0.5, 0.2505], ["Pt", "2g", 0, 0.5, 0.7444], ["Zn", "1b", 0.5, 0.5, 0], ["Al", "1d", 0, 0, 0.5]], "relaxed_in": "r²SCAN", "starting_structure": "a calculated one from the Open Quantum Materials Database"}, "values": {"is_altermagnet": false, "largest_spin_moment_within_a_sphere_μB": 1.65, "best_other_order_less_best_altermagnet_meV_per_magnetic_atom": -1.1}, "ground_state": {"method": "r²SCAN", "program": "dft", "energy_above_hull_meV_per_atom": 19, "magnetic_order": "antiferromagnetic"}, "notes_on_the_results": {"notes": ["In the calculated order, spins are opposed in 2/3 of the Co–Co pairs at 4.42 Å and in none at 6.25 Å. The real crystal's pattern can be another.", "It isn't an altermagnet, since a translation takes one spin's atoms to the other's, which makes the two spins' bands the same at every k-point. Of the orders that were searched, the best altermagnet lies within 4 meV per Co of it, which is too close to rank. That compares the best order of each sort on the structure and k-points of the search's rougher runs, and so leaves out what each gains by relaxing. The two oppose about the same shares of the near pairs of spins, so a list of orders by those shares may show them as one."]}}